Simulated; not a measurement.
{"formula": "BaCa2Mg", "space_group": "P4mm", "property": "plasma frequency and Fermi velocity", "method": {"name": "r²SCAN", "program": "The DFT code and BoltzTraP2 26.3.1", "known_error": "In our tests on 28 metals, its plasma frequencies missed the measured ones by 13% in the median and were mostly too high, most of all in the magnets Fe and FeSn, at 1.7 and 2.6 times the measured."}, "notes": ["BoltzTraP2 interpolated the bands from 288 irreducible k-points. The sums over the Fermi surface are at 300 K, without spin–orbit coupling. The plasma frequency is Drude's, unscreened. All electrons are taken to have one mean free path λ, which isn't calculated. Correlations that make electrons heavier are left out."], "structure": {"cell": {"a": 4.251, "c": 9.398}, "sites": [["Ba", "1a", 0, 0, 0], ["Ca", "1a", 0, 0, 0.4225], ["Ca", "1b", 0.5, 0.5, 0.676], ["Mg", "1b", 0.5, 0.5, 0.248]], "relaxed_in": "r²SCAN", "starting_structure": "a calculated one from the Alexandria database"}, "values": {"plasma_frequency_eV": 2.62, "rms_fermi_velocity_1e5_m_per_s": 3.47, "resistivity_times_mean_free_path_1e-16_ohm_m2": 27.3, "lowest_plasma_frequency_eV": 2.09, "highest_plasma_frequency_eV": 2.85, "resistivity_times_mean_free_path_along_best_axis_1e-16_ohm_m2": 24.7, "resistivity_times_mean_free_path_along_worst_axis_1e-16_ohm_m2": 34.5}, "ground_state": {"method": "r²SCAN", "program": "dft", "energy_above_hull_meV_per_atom": 31, "magnetic_order": "none"}, "notes_on_the_results": {"notes": ["The plasma frequency is 2.85 eV in the ab plane and 2.09 along c, with a root mean square of 2.62. On their own k-mesh, these sums have 0.93 states per eV and atom at the Fermi level.", "The resistivity times λ is 24.7 × 10⁻¹⁶ Ω m² in the ab plane and 34.5 along c, with a harmonic mean of 27.3."]}, "run_times": {"this_property": ["r²SCAN single point with band energies, 5 runs (4 atoms, 294 k-points): from 10 s (bands at 126 k-points) to 22 s (bands at 320 k-points) on 4 vCPUs (AMD EPYC), summing to 80 s.", "BoltzTraP2, band interpolation and Boltzmann transport, 3 runs (4 atoms, 5 bands): from 3 s (126 irreducible k-points) to 4 s (288 irreducible k-points) on 4 vCPUs (AMD EPYC), summing to 11 s.", "Together these used 6.1 vCPU-minutes."]}}